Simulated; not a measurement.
{"material": "amorphous SiO₂/largely crystalline HfO₂ with an oxide layer of 50% Mo and 50% Tm", "family": "dipole layers between amorphous silica and largely crystalline hafnia", "design": {"dopant": "Mo", "codopant": "Tm", "share": 50}, "added_cations_1e14_per_cm2": {"Mo": 3.63, "Tm": 3.63}, "method": "Learned potentials made this structure. NEP89 quenched the two films, and PET-MAD relaxed them, and then, with every mass set to 25 u, melted the middle of the stack at 5000 K, held it at 3200 K for 4.5 ps, cooled it to 1400 K in 9 ps and then to 100 K, and relaxed it. r²SCAN in our DFT code at 500 eV (PAW, Γ point, dipole correction) then relaxed it for up to 12 steps, towards 0.12 eV/Å. Atoms tagged 0 stayed where the potentials put them, and those tagged 2 moved as one body. The undoped stacks' and crystalline oxides' values were calculated beforehand in our DFT code, with the same PAW files. A threshold shift is the vacuum step of a blank, which is the same stack with a layer of HfO₂, less this stack's. The learned potential is poor for open 4f shells, so it melted Lu in place of Tm, and only the DFT relaxation tells the two apart. There Tm is trivalent, with its 4f electrons held in the core, so their levels are left out of the gap.", "check_against_measurements": "This method missed its check: for six elements, differences between mean shifts were 0.32 V off, where 0.25 was allowed and predicting no change gives 0.44. That supports a large change's direction, and not its size. The other quantities are unchecked. No measured shift was compared for Mo. No measured shift was compared for Tm.", "limits": "There is no silicon channel, gate metal or fixed charge, and the layer was put at the interface by hand. The potentials have no explicit long-range electrostatics. PET-MAD's energies favour large dipoles more than r²SCAN's do, so it probably exaggerates differences between layers. The slab's free faces can set its gap. The melt's height is fixed by an assumed volume for each oxide, which the added thickness mostly repeats.", "note": "This is one small glass. Its step scatters from glass to glass by 0.6 to 1.2 V, depending on the layer, so only the mean of many is a prediction. A state's shares are as our DFT code divides it among the atoms, and another division would give other shares.", "caution": "Some of these results are doubtful; see the notes after them.", "zero_of_the_shifts": "The blank only adds HfO₂ to HfO₂, which should shift nothing, yet its vacuum step lies 0.26 ± 0.05 V from that of the stack with no layer, for an unknown cause. So the zero of these shifts is unsure by about that much, and those from the blank were mostly more negative than the measured ones. This layer's mean shift is negative from the blank and positive from the stack with no layer, so the calculation doesn't show which way it moves a threshold.", "threshold_shift_of_all_cells_V": {"mean": -0.023, "standard_error": 0.073, "cells": 126, "mean_from_the_stack_with_no_layer": 0.239}, "r2SCAN": {"vacuum_step_hafnia_less_silica_eV": -1.084, "slab_gap_eV": 2.865, "highest_filled_state_shares": {"O": 0.96, "Si": 0.0, "Hf": 0.04, "Mo": 0.0, "Tm": 0.0}, "lowest_empty_state_shares": {"O": 0.36, "Si": 0.0, "Hf": 0.03, "Mo": 0.6, "Tm": 0.01}, "threshold_shift_V": -0.466, "largest_force_left_eV_per_angstrom": 0.105, "dopants": {"Mo": {"effective_coordination_number": 4.18, "oxygen_bond_angstrom": 1.8, "share_of_its_oxygens_on_Si": 0.11, "share_of_its_oxygens_on_Hf": 0.5}, "Tm": {"effective_coordination_number": 4.36, "oxygen_bond_angstrom": 2.143, "share_of_its_oxygens_on_Si": 0.21, "share_of_its_oxygens_on_Hf": 0.47}}, "Si_O_Si_bridges": 45, "oxygens_on_one_Si": 6, "O_O_bonds": 0}, "structure_from_the_learned_potentials": {"cell_angstrom": [10.5, 10.5, 30.0], "elements": "O O Si O O O O O O O Si O O O Si Si O O Si Si O O Si Si O O Si O Si Si O Si Si Si Si Si O Si Si O Si O Si O O O O O Si O O O O O O Si O O O O O O O Si O O Si O O O O O Hf O O Hf O O O O O Hf Hf Hf O Hf O O O O Hf O O O Hf O O Hf Hf O O O O O O O Hf O O O Hf Hf Hf O O O O O O O O Hf O O O Hf Hf Hf O Hf O Hf O O Hf O O O O Hf Hf Hf O O O Mo O O Tm Mo Mo Mo O O O O Tm Tm O O O O O O O O O Tm O O", "tags": "01011101001011010000100101111100011100000000010100001111011111011111100021121221221111222221221111221121121221112112212122112112122221121122122111111111111111111111111111", "positions_angstrom": [[8.918, 8.432, 8.405], [3.41, 0.324, 12.285], [9.775, 1.052, 7.171], [7.711, 9.91, 10.164], [9.084, 9.879, 12.9], [5.647, 0.74, 11.08], [4.837, 8.443, 8.003], [10.155, 8.926, 10.671], [6.283, 1.078, 8.619], [0.777, 1.049, 6.584], [4.651, 7.293, 11.544], [5.702, 6.305, 5.574], [0.435, 0.722, 11.359], [4.71, 6.791, 9.992], [7.134, 6.383, 6.447], [2.305, 8.107, 13.414], [3.78, 4.45, 5.32], [2.109, 9.531, 5.459], [1.842, 8.138, 6.3], [5.511, 2.351, 7.973], [1.187, 9.128, 12.843], [2.535, 3.349, 7.273], [4.111, 5.93, 5.97], [7.904, 3.733, 10.384], [6.579, 3.515, 7.75], [3.158, 7.446, 12.18], [0.431, 1.58, 9.977], [4.247, 3.761, 12.024], [10.441, 9.782, 12.027], [8.73, 8.663, 9.965], [4.159, 5.885, 7.594], [8.142, 3.76, 7.472], [2.794, 3.078, 8.842], [0.528, 5.693, 13.455], [0.941, 4.49, 10.692], [9.303, 6.138, 11.221], [8.94, 2.442, 6.872], [2.239, 0.499, 6.157], [9.228, 8.556, 6.814], [8.087, 7.658, 6.045], [5.133, 6.892, 8.437], [8.111, 5.044, 6.447], [3.501, 2.99, 6.009], [4.367, 2.756, 9.042], [4.866, 2.257, 6.499], [0.101, 3.096, 10.494], [2.849, 6.98, 5.651], [6.37, 4.254, 10.561], [3.508, 9.333, 8.332], [3.264, 0.193, 7.438], [6.653, 6.576, 7.989], [2.259, 8.384, 7.869], [8.26, 7.227, 10.621], [0.082, 5.791, 10.243], [1.225, 4.668, 12.316], [4.426, 10.165, 11.266], [0.204, 7.961, 6.357], [2.283, 4.312, 9.79], [7.849, 2.1, 10.556], [5.492, 6.135, 12.312], [5.243, 8.792, 11.703], [6.607, 3.947, 13.219], [8.663, 4.085, 8.983], [6.923, 0.818, 10.105], [3.627, 9.775, 9.875], [8.635, 4.674, 11.492], [5.611, 4.546, 11.97], [1.931, 1.777, 9.361], [9.92, 6.599, 12.641], [9.102, 10.183, 6.562], [2.8, 1.732, 5.226], [9.939, 0.973, 8.791], [10.324, 7.808, 24.347], [4.908, 2.572, 20.184], [8.658, 5.541, 21.114], [6.824, 2.56, 24.35], [3.273, 0.064, 19.355], [1.577, 3.854, 24.721], [3.324, 1.085, 22.96], [10.255, 9.759, 15.24], [10.322, 9.06, 22.764], [3.324, 2.559, 24.347], [1.435, 9.619, 19.548], [10.312, 6.938, 20.66], [0.291, 1.667, 16.491], [8.542, 4.321, 19.441], [8.574, 1.415, 24.774], [3.324, 6.336, 22.962], [6.825, 6.335, 22.961], [8.572, 9.104, 24.722], [8.574, 5.223, 23.249], [1.793, 2.751, 20.516], [10.325, 6.338, 22.958], [1.573, 1.413, 24.772], [8.588, 9.632, 19.478], [10.389, 5.781, 19.03], [6.985, 5.915, 19.171], [10.332, 1.866, 20.712], [3.324, 7.809, 24.349], [5.074, 1.413, 24.773], [8.401, 8.041, 20.774], [1.504, 5.501, 21.109], [10.324, 1.086, 22.961], [3.115, 5.658, 19.06], [1.566, 6.806, 14.09], [5.075, 6.663, 24.774], [6.8, 1.802, 20.726], [6.823, 9.059, 22.765], [10.323, 3.81, 22.767], [1.172, 4.4, 17.13], [6.635, 7.01, 20.788], [2.02, 2.746, 16.362], [6.825, 7.808, 24.348], [3.1, 2.97, 18.027], [6.028, 3.356, 16.064], [5.07, 3.854, 24.722], [8.571, 3.855, 24.724], [7.744, 1.479, 14.67], [6.824, 1.086, 22.962], [4.93, 8.028, 20.202], [8.576, 6.663, 24.774], [5.074, 10.473, 23.249], [8.667, 0.322, 21.13], [1.466, 0.334, 21.178], [3.324, 3.809, 22.764], [3.371, 1.5, 20.816], [5.175, 9.773, 19.0], [1.573, 10.473, 23.246], [5.115, 0.269, 21.165], [5.074, 5.223, 23.249], [5.073, 9.103, 24.722], [8.573, 10.474, 23.248], [6.824, 3.808, 22.766], [5.114, 5.668, 21.225], [3.369, 6.63, 20.679], [1.572, 9.104, 24.72], [10.25, 8.434, 19.221], [5.978, 6.561, 16.459], [3.324, 9.058, 22.764], [10.324, 2.559, 24.35], [1.603, 4.346, 19.176], [1.573, 5.224, 23.249], [1.573, 6.663, 24.774], [8.549, 2.814, 20.992], [6.98, 8.392, 18.497], [4.216, 9.843, 15.878], [7.07, 3.025, 19.01], [10.233, 3.233, 19.192], [5.214, 2.632, 17.986], [6.425, 2.662, 14.505], [7.324, 6.795, 17.426], [10.437, 10.454, 16.814], [1.791, 7.976, 20.599], [10.326, 4.993, 14.695], [5.169, 0.586, 17.391], [4.187, 8.796, 17.325], [10.212, 5.81, 16.581], [3.129, 2.315, 12.878], [2.549, 3.212, 14.62], [10.336, 0.471, 19.157], [8.374, 5.14, 17.361], [8.617, 7.519, 16.369], [8.72, 10.163, 17.276], [3.124, 0.76, 15.821], [5.836, 9.758, 15.117], [1.374, 9.597, 17.445], [5.035, 1.806, 13.986], [8.091, 9.851, 14.694], [3.246, 8.796, 14.593], [6.877, 0.331, 19.349]]}, "structure_after_r2SCAN": {"cell_angstrom": [10.5, 10.5, 30.0], "elements": "O O Si O O O O O O O Si O O O Si Si O O Si Si O O Si Si O O Si O Si Si O Si Si Si Si Si O Si Si O Si O Si O O O O O Si O O O O O O Si O O O O O O O Si O O Si O O O O O Hf O O Hf O O O O O Hf Hf Hf O Hf O O O O Hf O O O Hf O O Hf Hf O O O O O O O Hf O O O Hf Hf Hf O O O O O O O O Hf O O O Hf Hf Hf O Hf O Hf O O Hf O O O O Hf Hf Hf O O O Mo O O Tm Mo Mo Mo O O O O Tm Tm O O O O O O O O O Tm O O", "tags": "01011101001011010000100101111100011100000000010100001111011111011111100021121221221111222221221111221121121221112112212122112112122221121122122111111111111111111111111111", "positions_angstrom": [[8.918, 8.432, 8.405], [3.386, 0.193, 12.259], [9.775, 1.052, 7.171], [7.717, 9.902, 10.153], [9.182, 9.989, 12.871], [5.646, 0.677, 11.08], [4.837, 8.443, 8.003], [10.174, 8.947, 10.646], [6.283, 1.078, 8.619], [0.777, 1.049, 6.584], [4.648, 7.216, 11.524], [5.702, 6.305, 5.574], [0.549, 0.721, 11.344], [4.757, 6.731, 9.982], [7.134, 6.383, 6.447], [2.294, 7.943, 13.299], [3.78, 4.45, 5.32], [2.109, 9.531, 5.459], [1.842, 8.138, 6.3], [5.511, 2.351, 7.973], [1.211, 9.046, 12.811], [2.535, 3.349, 7.273], [4.111, 5.93, 5.97], [7.876, 3.714, 10.379], [6.579, 3.515, 7.75], [3.107, 7.351, 12.014], [0.448, 1.569, 9.956], [4.174, 3.74, 12.031], [10.515, 9.784, 11.999], [8.741, 8.662, 9.966], [4.159, 5.885, 7.594], [8.142, 3.76, 7.472], [2.794, 3.078, 8.842], [0.524, 5.567, 13.404], [0.918, 4.478, 10.634], [9.286, 6.107, 11.215], [8.94, 2.442, 6.872], [2.239, 0.499, 6.157], [9.228, 8.556, 6.814], [8.087, 7.658, 6.045], [5.133, 6.892, 8.437], [8.111, 5.044, 6.447], [3.501, 2.99, 6.009], [4.367, 2.756, 9.042], [4.866, 2.257, 6.499], [0.088, 3.078, 10.438], [2.849, 6.98, 5.651], [6.339, 4.199, 10.599], [3.508, 9.333, 8.332], [3.264, 0.193, 7.438], [6.653, 6.576, 7.989], [2.259, 8.384, 7.869], [8.273, 7.239, 10.644], [0.05, 5.778, 10.212], [1.228, 4.589, 12.239], [4.439, 10.086, 11.259], [0.204, 7.961, 6.357], [2.264, 4.323, 9.743], [7.841, 2.08, 10.548], [5.468, 6.081, 12.338], [5.242, 8.714, 11.7], [6.51, 3.873, 13.277], [8.663, 4.085, 8.983], [6.915, 0.802, 10.102], [3.632, 9.749, 9.868], [8.614, 4.648, 11.482], [5.563, 4.482, 12.012], [1.963, 1.768, 9.376], [9.914, 6.518, 12.64], [9.102, 10.183, 6.562], [2.8, 1.732, 5.226], [9.939, 0.973, 8.791], [10.28, 6.744, 24.137], [4.81, 1.656, 20.083], [8.585, 4.552, 20.929], [6.78, 1.497, 24.139], [3.227, -0.897, 19.146], [1.533, 2.79, 24.511], [3.28, 0.021, 22.75], [10.07, 8.859, 15.089], [10.278, 7.996, 22.553], [3.28, 1.495, 24.137], [1.403, 8.653, 19.292], [10.263, 6.019, 20.506], [0.24, 0.769, 16.186], [8.5, 3.386, 19.24], [8.53, 0.351, 24.564], [3.28, 5.272, 22.752], [6.781, 5.271, 22.751], [8.528, 8.04, 24.511], [8.53, 4.159, 23.039], [1.703, 1.758, 20.406], [10.281, 5.274, 22.748], [1.529, 0.349, 24.562], [8.543, 8.69, 19.253], [10.326, 4.838, 18.926], [6.899, 4.999, 18.974], [10.269, 0.871, 20.532], [3.28, 6.746, 24.138], [5.03, 0.349, 24.563], [8.373, 7.059, 20.548], [1.48, 4.518, 20.938], [10.28, 0.023, 22.751], [3.071, 4.708, 18.887], [1.597, 6.647, 13.984], [5.031, 5.599, 24.563], [6.706, 0.91, 20.564], [6.779, 7.995, 22.555], [10.279, 2.746, 22.557], [1.069, 3.528, 17.026], [6.582, 6.059, 20.62], [1.918, 1.93, 16.195], [6.781, 6.744, 24.138], [2.909, 2.056, 17.974], [5.716, 2.977, 16.067], [5.026, 2.79, 24.512], [8.527, 2.791, 24.513], [7.606, 1.337, 14.634], [6.78, 0.022, 22.752], [4.871, 7.085, 20.025], [8.532, 5.599, 24.564], [5.03, 9.409, 23.038], [8.732, -0.721, 20.935], [1.416, -0.694, 20.969], [3.28, 2.746, 22.553], [3.282, 0.508, 20.635], [5.165, 8.859, 18.861], [1.529, 9.41, 23.036], [5.043, -0.7, 20.961], [5.03, 4.16, 23.039], [5.029, 8.04, 24.512], [8.529, 9.41, 23.038], [6.78, 2.744, 22.555], [5.073, 4.7, 21.026], [3.324, 5.676, 20.506], [1.528, 8.04, 24.509], [10.209, 7.484, 19.0], [6.07, 5.806, 16.154], [3.28, 7.994, 22.554], [10.28, 1.495, 24.139], [1.547, 3.373, 19.054], [1.529, 4.16, 23.039], [1.529, 5.599, 24.564], [8.494, 1.812, 20.793], [6.89, 7.514, 18.368], [4.332, 9.36, 15.796], [6.962, 2.148, 18.879], [10.178, 2.267, 19.028], [5.056, 1.945, 17.9], [6.262, 2.497, 14.47], [7.304, 5.928, 17.285], [10.376, 9.579, 16.638], [1.737, 7.005, 20.358], [10.386, 4.749, 14.586], [5.178, -0.121, 17.353], [4.296, 8.082, 17.053], [10.234, 5.098, 16.613], [2.959, 2.201, 12.655], [2.349, 2.672, 14.521], [10.329, -0.477, 18.892], [8.356, 4.256, 17.19], [8.702, 6.719, 16.512], [8.611, 9.459, 17.08], [3.219, 0.275, 15.791], [5.898, 9.398, 14.933], [1.338, 8.686, 17.188], [4.935, 1.67, 13.799], [8.045, 9.739, 14.579], [3.322, 8.505, 14.443], [6.861, -0.589, 19.245]]}, "notes_on_the_results": {"known_limit": "Where our DFT code holds a lanthanide's 4f shell in the core, it uses pslibrary's PAW files with an added f projector. That projector was set by agreement with VASP, so a repeat in VASP isn't wholly independent. "}, "run_times": ["melt and quench of 2 cells with the learned potential PET-MAD, 64 runs (170 atoms): 2,460 to 6,256 s each on 4 vCPUs (AMD EPYC, Intel Xeon).", "r²SCAN relaxation in our DFT code, 127 runs (170 atoms): 142 to 1,276 s each on 16 vCPUs (AMD EPYC, Intel Xeon).", "HSE06 single point in our DFT code, 4 runs (170 atoms): 620 to 1,234 s each on 16 vCPUs (AMD EPYC, Intel Xeon)."]}